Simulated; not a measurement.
{"formula": "BaSi2", "space_group": "Pnma", "property": "lattice thermal conductivity", "of": {"temperature_K": 300}, "method": {"name": "the phonons' Boltzmann equation with three-phonon, four-phonon and isotope scattering, and wave-like tunnelling between branches, on forces from r²SCAN", "program": "The DFT code, phono3py 4.13 and FourPhonon 1.3, with our own scripts for the force constants", "known_error": "In our test of r²SCAN near 300 K on 44 crystals that are bonded in three dimensions, it lay typically 13% above single crystals' measured values and 50% above polycrystals', and one in ten was off by a factor of 2."}, "notes": ["The conductivity is a mean over directions, for the perfect lattice as it is at 0 K, whether or not that survives to this temperature.", "The force constants were fitted to the forces in 58 randomly displaced supercells, with Born charges found by perturbation theory with r²SCAN.", "The strongest bonds set the cubic forces' share, which says little of a loosely held atom.", "The carriers' medians are weighted by the heat that each mode carries, and that of the free path needn't be the product of the other two. These medians follow whichever modes still carry the heat, so more scattering can raise them.", "Branches are counted from the lowest at each wavevector.", "The phonons' mesh has 315 wavevectors, and a listed mode's share of the heat is that of all its equivalent wavevectors together. The modes nearest Γ also stand for the longer waves that the mesh misses, so their shares, and those of the lowest frequencies, depend on the mesh.", "Tunnelling between branches is in the conductivity, and is left out of the shares of the heat and of the medians.", "The grains' walls are taken to scatter every phonon. The values by axis within one grain have the bulk crystal's tunnelling.", "An element's sites are numbered in the order in which the structure lists them.", "Wavevectors q are in the reciprocal axes of the conventional cell."], "caution": "The crystal's structure or ground state is in some doubt; see the notes after the results.", "structure": {"cell": {"a": 9.019, "b": 6.762, "c": 11.604}, "sites": [["Ba", "4c", 0.0142, 0.25, 0.1922], ["Ba", "4c", 0.3418, 0.25, 0.9047], ["Si", "4c", 0.1981, 0.25, 0.4668], ["Si", "4c", 0.4141, 0.25, 0.5897], ["Si", "8d", 0.1948, 0.0733, 0.6446]], "relaxed_in": "r²SCAN", "starting_structure": "a measured one from the Crystallography Open Database"}, "values": {"conductivity_W_per_m_K": 1.4, "conductivity_by_axis_W_per_m_K": {"a": 1.3, "b": 1.6, "c": 1.4}, "isotopically_pure_conductivity_W_per_m_K": 1.4, "conductivity_in_100_nm_grains_W_per_m_K": 0.98, "conductivity_by_axis_within_one_100_nm_grain_W_per_m_K": {"a": 0.89, "b": 1.1, "c": 0.96}, "frequency_below_which_heat_is_carried_in_100_nm_grains_cm-1": {"50%": 38, "90%": 86}, "percent_of_heat_by_the_lowest_three_branches_in_100_nm_grains": 66, "lattice_thermal_diffusivity_mm2_per_s": 1.1, "isochoric_heat_capacity_MJ_per_m3_K": 1.28, "heat_carriers": {"median_free_path_nm": 34, "median_speed_km_per_s": 2.2, "median_lifetime_ps": 15, "percent_of_heat_capacity_that_carries_half_the_heat": 0.52}, "frequency_below_which_heat_is_carried_cm-1": {"50%": 31, "90%": 77}, "percent_of_heat_by_frequency_cm-1": {"0 to 20": 24, "20 to 30": 17, "30 to 40": 26, "40 to 50": 12, "50 to 60": 7, "60 to 70": 3, "70 to 80": 2, "80 to 90": 4, "90 to 100": 3, "over 100": 2}, "percent_of_heat_by_branch": {"1": 23, "2": 26, "3": 27, "4": 4, "5": 4, "6": 1, "7 to 72": 14}, "modes_that_carry_the_most_heat": [{"branch": 3, "at": "q = (0, 1/9, 0)", "equivalent_wavevectors": 2, "frequency_cm-1": 23, "speed_km_per_s": 4.1, "lifetime_ps": 39, "percent_of_heat": 3.3}, {"branch": 3, "at": "q = (0, 0, 1/5)", "equivalent_wavevectors": 2, "frequency_cm-1": 24, "speed_km_per_s": 4.0, "lifetime_ps": 37, "percent_of_heat": 3.2}, {"branch": 3, "at": "q = (0, 1/9, 1/5)", "equivalent_wavevectors": 4, "frequency_cm-1": 32, "speed_km_per_s": 3.9, "lifetime_ps": 23, "percent_of_heat": 3.0}, {"branch": 3, "at": "q = (1/7, 1/9, 0)", "equivalent_wavevectors": 4, "frequency_cm-1": 31, "speed_km_per_s": 3.9, "lifetime_ps": 22, "percent_of_heat": 2.9}, {"branch": 3, "at": "q = (1/7, 0, 1/5)", "equivalent_wavevectors": 4, "frequency_cm-1": 31, "speed_km_per_s": 3.8, "lifetime_ps": 22, "percent_of_heat": 2.8}, {"branch": 3, "at": "q = (1/7, 1/9, 1/5)", "equivalent_wavevectors": 8, "frequency_cm-1": 38, "speed_km_per_s": 3.6, "lifetime_ps": 14, "percent_of_heat": 2.8}, {"branch": 3, "at": "q = (1/7, 0, 0)", "equivalent_wavevectors": 2, "frequency_cm-1": 19, "speed_km_per_s": 3.4, "lifetime_ps": 47, "percent_of_heat": 2.7}, {"branch": 2, "at": "q = (0, 1/9, 0)", "equivalent_wavevectors": 2, "frequency_cm-1": 14, "speed_km_per_s": 2.5, "lifetime_ps": 80, "percent_of_heat": 2.5}], "heat_capacity_weighted_anharmonic_linewidth_percent_of_frequency": 2.3, "cubic_forces_at_classical_thermal_displacements_percent_of_harmonic": 20, "four_phonon_percent_of_heat_carrying_phonons_scattering": 5, "tunnelling_percent_of_conductivity": 7}, "measured": ["The measured thermal conductivity of the lattice is 1.6 W/(m K), at room temperature, on a polycrystal (quoted by Knoop, thesis, 2022).", "Defects scatter too, so a real sample's value tends to lie below a perfect crystal's.", "Measured: thermal conductivity 1.55 W/(m K) (293 K).", "Measured: thermal conductivity 1.55 W/(m K) (293 K, approximate).", "Measured: thermal conductivity 1.38 W/(m K) (polycrystal, 295 K)."], "ground_state": {"method": "r²SCAN", "program": "dft", "energy_above_hull_meV_per_atom": 0, "magnetic_order": "none"}, "notes_on_the_results": {"notes": ["The conductivity would be 6% higher without four-phonon scattering, and unchanged in the relaxation-time approximation.", "Our own correction for the longest sound waves, which phono3py's mesh samples poorly, gives 16% of the conductivity.", "Tunnelling isn't calculated again for the mean values without four-phonon scattering, with one isotope of each element and in grains, but is held at 0.10 W/(m K).", "By the fitted force constants, the lowest optical mode at Γ is 54 cm⁻¹, moving the atoms mostly along b, with 84% of its kinetic energy on Ba (75% on Ba1) and 16% on Si; and the lowest mode of the waves that double the cell, at q = (0, 0, 1/2), is 33 cm⁻¹, moving the atoms mostly along b, with 75% of its kinetic energy on Ba (40% on Ba1 and 35% on Ba2) and 25% on Si (13% on Si3). Under 40 cm⁻¹ the fit can be off by tens of cm⁻¹, and can hide a weak instability.", "A separate calculation of its harmonic spectrum, by frozen waves, found no imaginary mode at its own wavevectors.", "The remaining notes are on the crystal's structure and ground state.", "The crystal's relaxation moved far from the starting structure.", "At its size, the gap in r²SCAN is typically 20 to 40% too narrow, by our tests, and can be under half the real one."]}, "run_times": {"this_property": ["Drawing of randomly displaced supercells: 2 s on 4 vCPUs (Intel Xeon).", "r²SCAN single point, 60 runs: from 18 s (72 atoms, 4 k-points) to 2.5 min (120 atoms, 4 k-points) on 4 vCPUs, summing to 72 min.", "r²SCAN single point (96 atoms, 4 k-points): 3 s on one H100 GPU.", "r²SCAN single point (96 atoms, 4 k-points): 22 s on 16 vCPUs (Intel Xeon).", "r²SCAN DFPT permittivity and Born charges with their ground state (24 atoms, 36 k-points, further k-points of its own for the field's response): 77 s on 16 vCPUs (AMD EPYC).", "phono3py and FourPhonon, phonon Boltzmann transport with three-phonon scattering and randomly sampled four-phonon processes, after a fit of force constants to given forces (24 atoms, 315 three-phonon q-points): 5.4 min on 16 vCPUs (AMD EPYC).", "Together these used 6.7 vCPU-hours and 3 s of an H100."]}}